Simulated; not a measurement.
{"formula": "AuCrSe2", "space_group": "R-3m", "property": "electronic permittivity and Born charges", "method": {"name": "HSE06 perturbation theory, with the ions held, on the structure from r²SCAN, in its magnetic order", "program": "dft", "known_error": "In our tests of HSE06 on 15 magnetic insulators, beside four in which it gave no value or didn't finish, the electronic permittivity was typically 6% from the measured one, and no crystal's mean error was much over 10%, except in two compounds of Eu, whose values were 20 and 51% too high."}, "notes": ["The indices and the reflectance, at normal incidence, hold well below the gap and above the vibrations, and the polarisability is by Clausius and Mossotti's relation. A single permittivity is a mean over directions, and the single index and the reflectance follow from the mean electronic permittivity. The principal indices are listed lowest first, and the birefringence is their spread.", "Tensors have x along a and y in the plane of a and b, and a Born tensor is that of the atom at its site's listed position, with a row for each direction of the field.", "The structure's stability wasn't tested in HSE06.", "The values leave out spin–orbit coupling.", "The remaining notes are on the crystal's structure and ground state.", "With spin–orbit coupling a gap in r²SCAN is usually too narrow, so it needn't be nearer the real one than the gap without.", "r²SCAN can choose the wrong magnetic order, or give one to a crystal that really has none."], "caution": "Some of these results are doubtful; see the notes after them.", "values": {"electronic_permittivity": 8.82, "refractive_index": 2.97, "principal_refractive_indices": [2.896, 2.896, 3.112], "birefringence": 0.216, "reflectance_below_the_gap": 0.246, "electronic_polarisability_Å3_per_formula_unit": 15.5, "electronic_permittivity_tensor": [[8.39, 0, 0], [0, 8.39, 0], [0, 0, 9.68]], "born_charges_e": [{"site": "Au", "mean": 0.15, "tensor": [[-0.28, 0, 0], [0, -0.28, 0], [0, 0, 1.03]]}, {"site": "Cr", "mean": 1.84, "tensor": [[2.44, 0, 0], [0, 2.44, 0], [0, 0, 0.64]]}, {"site": "Se", "mean": -1.0, "tensor": [[-1.08, 0, 0], [0, -1.08, 0], [0, 0, -0.83]]}]}, "structure": {"cell": {"a": 3.727, "c": 22.434}, "sites": [["Au", "3a", 0, 0, 0], ["Cr", "3b", 0, 0, 0.5], ["Se", "6c", 0, 0, 0.1076]], "relaxed_in": "r²SCAN", "starting_structure": "a calculated one from the Alexandria database"}, "ground_state": {"method": "r²SCAN", "program": "dft", "energy_above_hull_meV_per_atom": 0, "magnetic_order": "antiferromagnetic"}, "notes_on_the_results": {"notes": ["Those differ slightly, which adds to the error of any difference between the runs, and can by itself fail a check.", "The field's first k-mesh was too coarse, so HSE06's response is from a finer one.", "Where the gap without exact exchange is narrow or closed, as it is here, HSE06's electronic permittivity can be far off.", "The remaining notes are on the crystal's structure and ground state.", "Without a U, the gap in r²SCAN of a compound with moments on an open d shell can be several times too narrow."]}, "run_times": {"this_property": ["HSE06 single point (8 atoms, 49 k-points, spin-polarised): 46 s on 16 vCPUs (Intel Xeon).", "HSE06 DFPT permittivity and Born charges with their ground state (8 atoms, 49 k-points, spin-polarised): 18 min on 32 vCPUs (Intel Xeon).", "PBEsol+U single point, 13 runs (8 atoms, spin-polarised): from 5 s (25 k-points, light settings) to 16 s (64 k-points) on 4 vCPUs, summing to 2.2 min.", "PBEsol+U search for the lowest filling of the orbitals, 2 runs (8 atoms, 16 k-points, spin-polarised, light settings): 4 to 5 s each on 4 vCPUs.", "PBEsol+U single point with band energies, 3 runs (8 atoms, 200 k-points, spin-polarised): from 16 s (bands at 22 k-points) to 23 s (bands at 25 k-points) on 4 vCPUs (Intel Xeon), summing to 59 s.", "HSE06 DFPT permittivity and Born charges with their ground state (8 atoms, 196 k-points, further k-points of its own for the field's response, spin-polarised): 12 min on 32 vCPUs (Intel Xeon).", "Together these used 16 vCPU-hours."]}}